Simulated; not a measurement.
{"formula": "CsHgBr3", "space_group": "Pm-3m", "property": "band gap", "method": {"name": "HSE06, without phonons or spin–orbit coupling, but for the values that name the coupling", "program": "dft", "known_error": "In our tests HSE06 closed several narrow gaps, of up to 0.3 eV, and an optical one of 0.75 eV. A zero can also be false where the real crystal has a lower symmetry."}, "notes": ["The calculation keeps the crystal's symmetry, so it could miss a gap that needs orbitals or charges to order, or atoms to pair.", "The remaining notes are on the crystal's structure and ground state.", "A real form can lie above another if it is made at high pressure or temperature. DFT can also misrank two forms, as r²SCAN puts rutile above anatase, and hcp Co above bcc."], "values": {"band_gap_eV": 0.0, "band_gap_with_spin_orbit_eV": 0.0}, "measured": ["Measured on CsHgBr3 (trigonal noncentrosymmetric, P32): band gap 3.0 eV (powder, UV-vis diffuse reflectance)."], "structure": {"cell": {"a": 5.55}, "sites": [["Cs", "1a", 0, 0, 0], ["Hg", "1b", 0.5, 0.5, 0.5], ["Br", "3c", 0, 0.5, 0.5]], "relaxed_in": "r²SCAN+rVV10", "starting_structure": "a calculated one from the Materials Project"}, "ground_state": {"method": "r²SCAN+rVV10", "program": "dft", "energy_above_hull_meV_per_atom": 15, "band_gap_eV": 0.0, "band_gap_with_spin_orbit_eV": 0.0, "magnetic_order": "none"}, "notes_on_the_results": {"notes": ["When HSE06 is made self-consistent with spin–orbit coupling, there is still no gap.", "The remaining notes are on the crystal's structure and ground state.", "The crystal lies 15 meV per atom above another structure of this formula, one from the Materials Project in space group C2/c."]}, "run_times": {"this_property": ["HSE06 single point with band energies (5 atoms, 5×5×5 k-mesh, bands at 2 k-points): 11 s on 16 vCPUs (AMD EPYC).", "r²SCAN+SOC single point with band energies (5 atoms, 256 k-points, with a search for the band edges over many further k-points): 8 s on 16 vCPUs (AMD EPYC).", "HSE06+SOC single point with band energies (5 atoms, 5×5×5 k-mesh, bands at 1 k-point): 42 s on 16 vCPUs (AMD EPYC).", "r²SCAN single point, 2 runs (5 atoms): 4 s (54 k-points) and 7 s (500 k-points) on 4 vCPUs (AMD EPYC).", "r²SCAN single point with band energies (5 atoms, 256 k-points, bands at 68 k-points): 9 s on 4 vCPUs (AMD EPYC).", "Together these used 18 vCPU-minutes."]}}